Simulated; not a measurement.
{"material": "amorphous SiO₂/largely crystalline HfO₂ with an oxide layer of 75% Al and 25% La", "family": "dipole layers between amorphous silica and largely crystalline hafnia", "design": {"dopant": "Al", "codopant": "La", "share": 25}, "added_cations_1e14_per_cm2": {"Al": 5.44, "La": 1.81}, "method": "Learned potentials made this structure. NEP89 quenched the two films, and PET-MAD relaxed them, and then, with every mass set to 25 u, melted the middle of the stack at 5000 K, held it at 3200 K for 4.5 ps, cooled it to 1400 K in 9 ps and then to 100 K, and relaxed it. r²SCAN at 500 eV (PAW, Γ point, dipole correction) then relaxed it for up to 12 steps, towards 0.12 eV/Å. Atoms tagged 0 stayed where the potentials put them, and those tagged 2 moved as one body. The undoped stacks' and crystalline oxides' values were calculated beforehand in the DFT code, with the same PAW files. A threshold shift is the vacuum step of a blank, which is the same stack with a layer of HfO₂, less this stack's.", "check_against_measurements": "This method missed its check: for six elements, differences between mean shifts were 0.32 V off, where 0.25 was allowed and predicting no change gives 0.44. That supports a large change's direction, and not its size. The other quantities are unchecked. Measured with Al alone, in other stacks: +40 mV for each 10¹⁴/cm² (Suarez-Segovia et al., IEEE Electron Device Letters), and +0.12 V for 0.56 nm of its oxide (Zheng et al., IEEE Transactions on Electron Devices, 2022).", "limits": "There is no silicon channel, gate metal or fixed charge, and the layer was put at the interface by hand. The potentials have no explicit long-range electrostatics. PET-MAD's energies favour large dipoles more than r²SCAN's do, so it probably exaggerates differences between layers. The slab's free faces can set its gap. The melt's height is fixed by an assumed volume for each oxide, which the added thickness mostly repeats.", "note": "This is one small glass. Its step scatters from glass to glass by 0.6 to 1.2 V, depending on the layer, so only the mean of many is a prediction. A state's shares are as the DFT code divides it among the atoms, and another division would give other shares.", "zero_of_the_shifts": "The blank only adds HfO₂ to HfO₂, which should shift nothing, yet its vacuum step lies 0.26 ± 0.05 V from that of the stack with no layer, for an unknown cause. So the zero of these shifts is unsure by about that much, and those from the blank were mostly more negative than the measured ones. This layer's mean shift is negative from the blank and positive from the stack with no layer, so the calculation doesn't show which way it moves a threshold.", "threshold_shift_of_all_cells_V": {"mean": -0.22, "standard_error": 0.081, "cells": 126, "mean_from_the_stack_with_no_layer": 0.052}, "r2SCAN": {"vacuum_step_hafnia_less_silica_eV": -1.31, "slab_gap_eV": 4.37, "highest_filled_state_shares": {"Si": 0.01, "O": 0.95, "Hf": 0.04, "La": 0.01, "Al": 0.0}, "lowest_empty_state_shares": {"Si": 0.0, "O": 0.38, "Hf": 0.61, "La": 0.0, "Al": 0.0}, "threshold_shift_V": -0.622, "largest_force_left_eV_per_angstrom": 0.083, "dopants": {"Al": {"effective_coordination_number": 4.07, "oxygen_bond_angstrom": 1.78, "share_of_its_oxygens_on_Si": 0.5, "share_of_its_oxygens_on_Hf": 0.45}, "La": {"effective_coordination_number": 2.47, "oxygen_bond_angstrom": 2.222, "share_of_its_oxygens_on_Si": 0.2, "share_of_its_oxygens_on_Hf": 0.4}}, "Si_O_Si_bridges": 41, "oxygens_on_one_Si": 14, "O_O_bonds": 0}, "structure_from_the_learned_potentials": {"cell_angstrom": [10.5, 10.5, 29.0], "elements": "Si O O O O Si Si O O O Si O Si O O Si Si O Si Si O O O O O O O Si O O Si O O O O O O O Si O Si Si O O Si O Si O O O O Si O O O O Si O O O Si O O Si O O Si O O Si Si Si O Hf Hf O O O O O O O O Hf O Hf O O O O O Hf O Hf O Hf O O O O O Hf Hf O O Hf Hf O O O O O Hf Hf O O O O Hf Hf O O O O Hf Hf O O O O Hf Hf O O Hf Hf O Hf Hf O O O Hf O La O Al O O O O Al O Al O Al Al O O O Al O O La", "tags": "00000101101101110010101010110010110000110110010101101101111000011010010022122212111111222121212112212111221211122211112212211211122222211221221111111111111111111111", "positions_angstrom": [[2.89, 8.423, 5.952], [7.888, 6.806, 6.3], [8.286, 2.009, 7.278], [9.665, 8.575, 5.804], [4.387, 8.602, 5.376], [9.574, 3.686, 12.087], [6.776, 9.222, 8.833], [4.224, 3.511, 9.954], [1.883, 7.369, 16.712], [8.072, 8.752, 7.969], [0.284, 10.029, 12.554], [8.866, 4.734, 11.056], [1.938, 3.24, 7.019], [6.938, 10.285, 10.024], [5.583, 6.4, 14.141], [9.212, 5.949, 10.054], [1.843, 8.073, 8.493], [3.144, 2.26, 6.539], [9.306, 8.146, 14.144], [1.388, 6.0, 6.494], [5.96, 1.97, 10.789], [4.971, 0.527, 5.787], [2.346, 5.066, 10.573], [1.742, 9.541, 5.594], [8.34, 7.233, 10.447], [8.966, 5.626, 8.488], [0.181, 6.445, 10.375], [6.756, 6.917, 13.216], [0.643, 9.047, 7.952], [0.4, 2.81, 6.715], [0.348, 1.529, 10.325], [2.182, 4.626, 6.256], [6.511, 5.957, 11.809], [8.535, 3.141, 13.227], [7.006, 9.18, 5.542], [5.868, 2.868, 6.231], [1.496, 6.551, 8.025], [10.315, 5.756, 6.196], [1.694, 6.519, 10.834], [6.668, 8.262, 12.267], [8.16, 8.385, 6.375], [6.162, 0.392, 11.374], [7.188, 0.661, 12.58], [10.125, 0.452, 6.324], [8.85, 5.644, 6.865], [1.8, 2.266, 10.661], [0.329, 9.528, 6.414], [2.236, 7.864, 10.061], [4.987, 1.571, 8.29], [9.748, 2.389, 11.117], [6.208, 3.566, 14.952], [9.874, 1.693, 7.296], [9.652, 8.858, 12.695], [6.071, 7.914, 9.623], [2.157, 7.042, 5.516], [4.753, 10.215, 11.79], [6.818, 7.345, 10.908], [1.9, 6.583, 12.443], [0.336, 0.079, 11.028], [5.635, 9.435, 7.706], [4.702, 1.822, 6.698], [6.578, 3.609, 8.592], [3.113, 8.473, 7.569], [5.883, 6.898, 17.707], [3.784, 0.736, 14.112], [1.97, 3.516, 8.604], [2.607, 3.563, 10.059], [10.328, 1.296, 8.781], [8.047, 4.34, 6.401], [5.482, 2.657, 9.394], [7.188, 3.207, 7.123], [5.518, 9.542, 6.093], [3.529, 2.344, 21.796], [0.029, 0.874, 23.189], [2.244, 5.512, 16.777], [7.025, 2.344, 21.8], [5.274, 4.831, 23.566], [5.28, 7.272, 23.617], [3.597, 4.33, 17.849], [5.281, 10.081, 23.562], [1.55, 10.27, 15.645], [8.922, 3.75, 19.96], [5.138, 8.917, 19.995], [3.658, 10.221, 19.463], [0.456, 1.275, 19.221], [0.086, 5.194, 19.537], [0.026, 4.872, 21.609], [0.023, 7.595, 21.804], [0.034, 10.123, 21.605], [5.576, 0.825, 19.373], [1.782, 10.078, 23.56], [7.339, 4.885, 19.369], [3.526, 4.872, 21.61], [3.634, 5.269, 19.609], [0.027, 2.346, 21.803], [5.139, 2.463, 18.323], [1.844, 9.199, 19.899], [3.527, 7.593, 21.806], [8.775, 4.831, 23.564], [8.75, 9.076, 19.998], [7.031, 7.591, 21.797], [3.374, 0.834, 15.978], [10.09, 0.318, 15.931], [6.951, 3.299, 18.042], [1.781, 2.019, 23.612], [3.53, 0.874, 23.187], [6.898, 10.276, 16.124], [8.773, 7.276, 23.624], [8.91, 6.176, 19.324], [4.606, 6.851, 16.672], [1.93, 6.206, 19.22], [3.533, 10.118, 21.605], [7.027, 6.125, 23.193], [8.775, 3.461, 22.091], [5.202, 3.728, 19.965], [3.251, 9.719, 17.51], [5.349, 1.099, 16.646], [0.104, 9.495, 17.515], [7.026, 0.876, 23.191], [8.777, 8.711, 22.088], [8.118, 1.224, 15.226], [1.775, 4.828, 23.565], [8.781, 10.084, 23.556], [7.051, 5.802, 17.412], [1.419, 2.588, 18.102], [1.776, 8.709, 22.088], [10.335, 2.019, 16.76], [10.157, 0.668, 13.619], [1.776, 9.479, 12.857], [5.275, 2.024, 23.619], [5.276, 3.463, 22.091], [5.28, 8.709, 22.09], [1.771, 7.27, 23.618], [7.028, 10.121, 21.608], [0.022, 6.124, 23.194], [6.942, 9.731, 19.345], [1.709, 3.694, 19.922], [1.778, 3.462, 22.089], [3.524, 6.123, 23.196], [0.634, 4.549, 17.575], [8.775, 2.024, 23.618], [7.028, 4.869, 21.609], [0.02, 9.957, 19.482], [7.919, 0.096, 17.81], [5.466, 3.701, 12.934], [2.486, 2.508, 16.322], [3.554, 9.858, 13.099], [8.717, 9.214, 15.238], [3.346, 3.884, 12.836], [6.467, 8.442, 17.773], [0.236, 7.622, 14.621], [1.866, 7.448, 14.041], [3.448, 8.28, 14.17], [1.721, 9.032, 16.95], [5.829, 9.024, 15.098], [4.802, 7.647, 15.117], [1.977, 4.82, 13.197], [5.355, 6.308, 19.179], [0.399, 4.235, 12.778], [2.189, 5.677, 14.749], [8.468, 1.372, 13.488], [3.223, 1.596, 18.689], [8.224, 6.905, 13.918], [7.987, 3.743, 16.005]]}, "structure_after_r2SCAN": {"cell_angstrom": [10.5, 10.5, 29.0], "elements": "Si O O O O Si Si O O O Si O Si O O Si Si O Si Si O O O O O O O Si O O Si O O O O O O O Si O Si Si O O Si O Si O O O O Si O O O O Si O O O Si O O Si O O Si O O Si Si Si O Hf Hf O O O O O O O O Hf O Hf O O O O O Hf O Hf O Hf O O O O O Hf Hf O O Hf Hf O O O O O Hf Hf O O O O Hf Hf O O O O Hf Hf O O O O Hf Hf O O Hf Hf O Hf Hf O O O Hf O La O Al O O O O Al O Al O Al Al O O O Al O O La", "tags": "00000101101101110010101010110010110000110110010101101101111000011010010022122212111111222121212112212111221211122211112212211211122222211221221111111111111111111111", "positions_angstrom": [[2.89, 8.423, 5.952], [7.888, 6.806, 6.3], [8.286, 2.009, 7.278], [9.665, 8.575, 5.804], [4.387, 8.602, 5.376], [9.623, 3.787, 12.052], [6.776, 9.222, 8.833], [4.222, 3.546, 9.934], [2.26, 7.721, 16.128], [8.072, 8.752, 7.969], [0.357, 10.14, 12.5], [8.898, 4.834, 11.052], [1.938, 3.24, 7.019], [7.016, 10.317, 9.981], [5.667, 6.582, 14.207], [9.241, 6.032, 10.034], [1.843, 8.073, 8.493], [3.144, 2.26, 6.539], [9.403, 8.211, 14.092], [1.388, 6.0, 6.494], [5.998, 2.008, 10.755], [4.971, 0.527, 5.787], [2.309, 5.11, 10.564], [1.742, 9.541, 5.594], [8.339, 7.298, 10.401], [8.966, 5.626, 8.488], [0.198, 6.55, 10.389], [6.816, 6.983, 13.213], [0.643, 9.047, 7.952], [0.4, 2.81, 6.715], [0.354, 1.579, 10.303], [2.182, 4.626, 6.256], [6.527, 6.013, 11.833], [8.576, 3.239, 13.183], [7.006, 9.18, 5.542], [5.868, 2.868, 6.231], [1.496, 6.551, 8.025], [10.315, 5.756, 6.196], [1.711, 6.588, 10.877], [6.74, 8.328, 12.262], [8.16, 8.385, 6.375], [6.246, 0.436, 11.314], [7.255, 0.749, 12.534], [10.125, 0.452, 6.324], [8.85, 5.644, 6.865], [1.814, 2.289, 10.66], [0.329, 9.528, 6.414], [2.273, 7.893, 10.052], [4.987, 1.571, 8.29], [9.78, 2.493, 11.079], [6.34, 3.729, 14.947], [9.874, 1.693, 7.296], [9.769, 8.931, 12.664], [6.049, 7.946, 9.644], [2.157, 7.042, 5.516], [4.842, 10.242, 11.664], [6.832, 7.389, 10.915], [1.955, 6.66, 12.479], [0.264, 0.126, 10.961], [5.635, 9.435, 7.706], [4.702, 1.822, 6.698], [6.578, 3.609, 8.592], [3.113, 8.473, 7.569], [6.144, 7.24, 17.599], [3.995, 0.932, 13.89], [1.97, 3.516, 8.604], [2.604, 3.604, 10.067], [10.328, 1.296, 8.781], [8.047, 4.34, 6.401], [5.47, 2.68, 9.378], [7.188, 3.207, 7.123], [5.518, 9.542, 6.093], [3.908, 2.748, 21.634], [0.407, 1.277, 23.027], [2.601, 5.835, 16.746], [7.403, 2.747, 21.639], [5.652, 5.234, 23.404], [5.658, 7.676, 23.455], [3.979, 4.568, 17.651], [5.659, 10.484, 23.4], [1.726, 10.569, 15.537], [9.308, 4.105, 19.764], [5.532, 9.288, 19.836], [4.019, 10.556, 19.297], [0.78, 1.571, 19.011], [0.344, 5.469, 19.347], [0.404, 5.275, 21.447], [0.402, 7.998, 21.642], [0.413, 10.526, 21.443], [5.953, 1.176, 19.156], [2.16, 10.481, 23.398], [7.63, 5.209, 19.162], [3.905, 5.276, 21.448], [3.98, 5.512, 19.438], [0.405, 2.75, 21.641], [5.442, 2.78, 18.057], [2.221, 9.525, 19.78], [3.906, 7.996, 21.644], [9.153, 5.235, 23.403], [9.112, 9.44, 19.855], [7.41, 7.994, 21.636], [3.636, 1.002, 15.769], [10.206, 0.541, 15.925], [7.289, 3.612, 17.881], [2.16, 2.423, 23.45], [3.908, 1.277, 23.025], [7.099, 10.385, 16.012], [9.152, 7.679, 23.462], [9.234, 6.501, 19.096], [4.793, 7.169, 16.662], [2.378, 6.541, 18.747], [3.912, 10.521, 21.444], [7.406, 6.528, 23.031], [9.154, 3.865, 21.929], [5.567, 4.066, 19.775], [3.496, 9.989, 17.374], [5.592, 1.316, 16.504], [0.413, 9.636, 17.427], [7.404, 1.279, 23.03], [9.155, 9.114, 21.927], [8.278, 1.387, 15.143], [2.153, 5.231, 23.403], [9.16, 10.488, 23.395], [7.303, 6.152, 17.268], [1.75, 2.872, 17.907], [2.155, 9.112, 21.927], [10.582, 2.299, 16.557], [10.232, 0.786, 13.547], [1.885, 9.767, 12.735], [5.653, 2.428, 23.457], [5.655, 3.867, 21.929], [5.658, 9.113, 21.928], [2.149, 7.673, 23.456], [7.406, 10.524, 21.446], [0.401, 6.527, 23.032], [7.319, 10.122, 19.19], [2.126, 4.1, 19.762], [2.156, 3.865, 21.927], [3.903, 6.526, 23.034], [0.964, 4.796, 17.432], [9.154, 2.427, 23.456], [7.407, 5.272, 21.448], [0.398, 10.252, 19.34], [8.36, 0.333, 17.592], [5.454, 3.564, 12.961], [2.824, 2.684, 16.195], [3.631, 9.983, 12.956], [8.823, 9.326, 15.151], [3.375, 3.93, 12.749], [6.741, 8.794, 17.603], [0.283, 7.59, 14.563], [1.995, 7.463, 14.222], [3.549, 8.411, 13.972], [1.995, 9.292, 16.75], [5.829, 9.316, 15.029], [4.864, 7.898, 15.034], [2.036, 4.896, 13.164], [5.692, 6.639, 19.088], [0.438, 4.324, 12.772], [2.338, 5.676, 14.735], [8.567, 1.46, 13.397], [3.563, 1.93, 18.628], [8.3, 6.978, 13.881], [8.258, 3.955, 15.774]]}, "run_times": ["melt and quench of 2 cells with the learned potential PET-MAD, 64 runs (164 atoms): 3,128 to 5,920 s each on 4 vCPUs (AMD EPYC).", "r²SCAN relaxation, 128 runs (164 atoms): 128 to 1,549 s each on 16 vCPUs (AMD EPYC, Intel Xeon).", "HSE06 single point, 4 runs (164 atoms): 584 to 747 s each on 16 vCPUs (Intel Xeon)."]}